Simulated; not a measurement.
{"formula": "Ac2Te2S", "space_group": "Cmc2_1", "property": "relaxed structure and formation energy", "method": {"name": "r²SCAN+rVV10", "program": "dft", "known_error": "On compounds with a large volume per atom in our tests, it missed measured formation enthalpies by 0.06 eV per atom and volumes by 1.7% on average."}, "notes": ["A learned potential took the relaxation's first steps, and DFT finished it. No distortion of lower symmetry was looked for, except any that an order of spins or orbitals brings, so the crystal may be unstable against one.", "The values with spin–orbit coupling rest on a further run, with no atom moved. All the others leave it out.", "The hull is built from a list of measured and predicted phases of these elements, in the same method. Most of those were relaxed by a learned potential and then loosely by DFT, which in a few left the potential's cell as it was.", "A label such as Ac1 counts that element's sites, in the structure's order.", "The formation energy is relative to fcc Ac, trigonal Te and orthorhombic S₈.", "Our list of phases has no other structure of this formula, so none was compared.", "Actinium has no stable isotope, so this crystal is radioactive.", "The gap in r²SCAN+rVV10 is typically 20 to 30% too narrow, by our tests.", "With spin–orbit coupling a gap in r²SCAN+rVV10 is usually too narrow, so it needn't be nearer the real one than the gap without."], "structure": {"cell": {"a": 4.706, "b": 18.319, "c": 8.437}, "sites": [["Ac", "4a", 0, 0.0518, 0], ["Ac", "4a", 0, 0.3229, 0.0742], ["Te", "4a", 0, 0.3026, 0.4705], ["Te", "4a", 0, 0.4516, 0.8023], ["S", "4a", 0, 0.0955, 0.6592]], "relaxed_in": "r²SCAN+rVV10", "before_relaxation": {"source": "a calculated one from the Alexandria database", "space_group": "Cmc2_1", "cell": {"a": 4.722, "b": 18.39, "c": 8.488}, "sites": [["Ac", "4a", 0, 0.0513, 0], ["Ac", "4a", 0, 0.323, 0.0775], ["Te", "4a", 0, 0.3031, 0.4724], ["Te", "4a", 0, 0.4511, 0.8041], ["S", "4a", 0, 0.0955, 0.6602]]}}, "values": {"formation_energy_eV_per_atom": -2.116, "energy_above_hull_meV_per_atom": 35, "cohesive_energy_eV_per_atom": 5.27, "band_gap_eV": 1.76, "gap_is_direct": true, "least_direct_gap_eV": 1.76, "density_g_per_cm3": 6.77, "volume_Å3_per_atom": 36.37, "magnetic_order": "none", "formation_energy_with_spin_orbit_eV_per_atom": -2.106, "band_gap_with_spin_orbit_eV": 1.61, "least_direct_gap_with_spin_orbit_eV": 1.66, "dimensions_of_bonding": 3, "is_polar": true, "nearest_neighbours_Å": {"Ac–S": 2.88, "Ac–Te": 3.29}, "neighbours": {"Ac1": "2 S at 2.98 and 3.02 Å (132° apart) and 6 Te (2 at 3.42, 2 at 3.47 and 2 at 3.56 Å)", "Ac2": "2 S at 2.88 Å (110° apart) and 4 Te (1 at 3.29, 1 at 3.36 and 2 at 3.40 Å)", "Te1": "5 Ac (1 at 3.36, 2 at 3.40 and 2 at 3.56 Å)", "Te2": "5 Ac (1 at 3.29, 2 at 3.42 and 2 at 3.47 Å)", "S": "4 Ac (2 at 2.88, 1 at 2.98 and 1 at 3.02 Å)"}, "lowest_mixture_of_other_formulas": [{"formula": "Ac2Te3", "space_group": "Pnma", "share_of_atoms": 0.5, "formation_energy_eV_per_atom": -1.921, "structure_is_by_analogy": true}, {"formula": "Ac2TeS2", "space_group": "P-3m1", "share_of_atoms": 0.5, "formation_energy_eV_per_atom": -2.38, "structure_is_by_analogy": true}], "energy_above_that_mixture_meV_per_atom": 35}, "notes_on_the_results": {"notes": ["Through its 6 Te and 2 S, Ac1 shares faces with 4 Ac, edges with 5 Ac, and corners with 8 Ac. Through its 4 Te and 2 S, Ac2 shares edges with 7 Ac, and corners with 8 Ac (Ac–Te–Ac 109 to 161°).", "No moments survive from a start with parallel spins.", "The band gap is direct, at the zone-boundary point k = (0, 1, 0). Here k is in the reciprocal axes of the conventional cell."]}, "run_times": {"relaxation_and_ground_state": ["The learned potential PET-MAD, first guess at the structure, which DFT may not use (10 atoms): 19 s on 4 vCPUs (AMD EPYC).", "r²SCAN+rVV10 single point, 2 runs (10 atoms, 24 k-points): 57 s and 2.3 min (spin-polarised) on 4 vCPUs (Intel Xeon).", "r²SCAN+rVV10 relaxation (10 atoms, 24 k-points, 9 steps): 6.8 min on 4 vCPUs (Intel Xeon).", "r²SCAN+rVV10 relaxation (10 atoms, 144 k-points, 2 steps): 50 s on 16 vCPUs (Intel Xeon).", "r²SCAN+rVV10 single point with band energies (10 atoms, 24 k-points, bands at 47 k-points): 34 s on 16 vCPUs (Intel Xeon).", "r²SCAN+rVV10 single point with band energies (10 atoms, 24 k-points, bands at 4 k-points): 57 s on 4 vCPUs (Intel Xeon).", "r²SCAN+rVV10+SOC single point with band energies, 2 runs (10 atoms, 24 k-points): 90 s (bands at 7 k-points) and 18 min (with a search for the band edges over many further k-points) on 16 vCPUs (Intel Xeon).", "Together these used 6.4 vCPU-hours."]}}